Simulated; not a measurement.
{"material": "SrPdTl2", "space_group": "Cmcm (63)", "method": "Plane-wave PAW DFT in our DFT code, on a perfect, fully ordered crystal, which may really be disordered, or stable only at another pressure or temperature. The main method, r²SCAN, relaxed it at 0 K within its space group, and searched its primitive cell for a lower electronic or magnetic state. Its Fermi surface is in r²SCAN, PBEsol, LAK (the meta-GGA of Lebeda, Aschebrock and Kümmel), HSE06 and r²SCAN with spin–orbit coupling, all from that structure and any moments, with no further search. Spin–orbit coupling is left out unless it's named. The interpolated bands were cut into sheets at a row of energies, for a thermal mean at 295 K, and Chambers's formula was summed over the electrons' semiclassical orbits on them, without magnetic breakdown. Except in any section on phonons, the scattering isn't calculated. Every state is assumed to have either the same mean free path λ or the same relaxation time, whose size then cancels from the weak-field Hall coefficient. In r²SCAN, PBEsol, LAK, HSE06 and r²SCAN with spin–orbit coupling the sheets are the program's coarser ones, since the run with the usual ones failed. The Hall tensors for assumed scattering in r²SCAN, PBEsol, LAK, HSE06 and r²SCAN with spin–orbit coupling, at 295 K, and any bands' parts of them, come instead from further runs, in which our own code summed the weak-field limit of Chambers's formula over the sheets' triangles, with no orbits. Those sheets were cut at the usual accuracy, though in PBEsol, LAK, HSE06 and r²SCAN with spin–orbit coupling without the program's optional refinement.", "definitions": "The Hall tensor R is that of E = (R B) × J, and is negative for electrons. Its mean is a third of its trace. The Hall density is 1/|eR|, from that mean, and counts the carriers only for a single round pocket. ρλ is the resistivity times an equal path, and its mean is that of the mean conductivity. The Hall mobility is the size of the mean R over the mean resistivity, so in an anisotropic metal it mixes directions. It's left out where the anisotropy is extreme, or puts it above the mobility for every choice of axes. The ballistic conductance is per area of the named plane. x lies along a, y in the plane of a and b, and z at right angles to both.", "tests": "Our tests, as shares of a Hall tensor's largest component (or of 0.5e-10 m³/C, if that is more), for assumed scattering: in the main method, finer meshes and sheets moved about 4,000 metals' tensors at 0 K by a median 0.3%, about one in 100 by over 10%, and the worst by 56%. Our own sum over the triangles stands in for the orbits where the usual sheets failed, where ρλ differs over tenfold between directions, or where the tensors at 0 and 295 K lie very far apart. In PBEsol, VASP with BoltzTraP2 repeated 131 cells of up to 8 atoms within a median 2.5% for equal paths and 5% for equal times, though a tenth were over about 20% off, and the worst 73%. The finer settings moved the mean transverse magnetoresistance at 100 T nm by a median 0.3% of itself and up to 20%, where it's over 0.001%. HSE06's k-mesh is twice as coarse as the others', and neither it nor the phonons' meshes were tested.", "lab_check": "Our Hall coefficients missed their lab check, which was fixed beforehand for equal paths. In 15 nonmagnetic compounds at room temperature, two of them silicides and none an aluminide, the main method's differed from the measured ones by a median 59%, with one sign wrong, and 5 of 14 elements' signs were wrong too. For equal times the compounds' differed by 57%, with no sign wrong. With the phonons' own scattering they differed by 39%, with no sign wrong, in the 14 that gave a value. Most of the measurements are of films or were read off figures, and three doubtful ones were left out. Other studies of three of our worst misses, which we looked for only afterwards, differ from those used by up to tenfold and lie nearer to ours, so these figures may overstate our errors up to twofold.", "series": ["Crystals in Cmcm with 2 Pd, 2 Sr and 4 X in the primitive cell: Hall coefficients"], "doubts": ["Some of these results are doubtful; see the notes after them."], "with_the_phonons'_scattering": "Its phonons weren't calculated, so its stability is unchecked too.", "Hall_coefficient_at_295_K_for_assumed_scattering_1e-10_m3_C": {"r²SCAN": {"equal_mean_free_paths": {"field along a": -2.73, "field along b": -0.711, "field along c": -1.25, "mean": -1.56}, "equal_relaxation_times": {"field along a": -1.41, "field along b": 1.08, "field along c": 0.195, "mean": -0.044}}, "PBEsol": {"equal_mean_free_paths": {"field along a": -2.31, "field along b": -0.575, "field along c": -1.68, "mean": -1.52}, "equal_relaxation_times": {"field along a": -1.29, "field along b": 1.13, "field along c": -0.313, "mean": -0.156}}, "LAK": {"equal_mean_free_paths": {"field along a": -2.91, "field along b": -0.799, "field along c": -0.921, "mean": -1.54}, "equal_relaxation_times": {"field along a": -1.67, "field along b": 0.709, "field along c": 0.288, "mean": -0.224}}, "HSE06": {"equal_mean_free_paths": {"field along a": -2.75, "field along b": 0.254, "field along c": -1.22, "mean": -1.24}, "equal_relaxation_times": {"field along a": -1.85, "field along b": 1.1, "field along c": 0.44, "mean": -0.103}}, "r²SCAN with spin–orbit coupling": {"equal_mean_free_paths": {"field along a": -5.44, "field along b": 1.52, "field along c": -1.9, "mean": -1.94}, "equal_relaxation_times": {"field along a": -2.67, "field along b": 4.35, "field along c": 0.538, "mean": 0.739}}}, "its_mean_for_equal_paths": {"sign": "All 5 methods with a value have it negative, though they share that assumption.", "range_across_methods_1e-10_m3_C": 0.7, "as_percent_of_their_mean_size": 45.0, "equal_times_give_the_opposite_sign_in": ["r²SCAN with spin–orbit coupling"]}, "from_that_mean": {"r²SCAN": {"sign": "as of electrons", "Hall_density_1e22_per_cm3": 3.99, "Hall_density_per_atom": 1.03, "Hall_mobility_for_each_nm_of_path_cm2_V_s": 0.981}, "PBEsol": {"sign": "as of electrons", "Hall_density_1e22_per_cm3": 4.11, "Hall_density_per_atom": 1.06, "Hall_mobility_for_each_nm_of_path_cm2_V_s": 0.971}, "LAK": {"sign": "as of electrons", "Hall_density_1e22_per_cm3": 4.05, "Hall_density_per_atom": 1.05, "Hall_mobility_for_each_nm_of_path_cm2_V_s": 0.975}, "HSE06": {"sign": "as of electrons", "Hall_density_1e22_per_cm3": 5.04, "Hall_density_per_atom": 1.3, "Hall_mobility_for_each_nm_of_path_cm2_V_s": 0.775}}, "by_band_in_r²SCAN_for_equal_paths": {"about": "The bands near the Fermi level, upwards in energy, but for those with next to no part. Two that a screw axis sticks together on a face of the zone count as one.", "bands": [{"percent_of_the_conductivity": 0.1, "part_of_the_mean_Hall_coefficient_1e-10_m3_C": 0.079}, {"percent_of_the_conductivity": 53.9, "part_of_the_mean_Hall_coefficient_1e-10_m3_C": 1.21}, {"percent_of_the_conductivity": 46.0, "part_of_the_mean_Hall_coefficient_1e-10_m3_C": -2.85}]}, "magnetoresistance": {"about": "The rise of the resistivity in a field, in % and to no finer than 0.001, for equal paths. It depends only on the field times the path. A mean is over fields and currents along x, y and z. These values have no lab check.", "transverse_mean": {"r²SCAN": {"100 T nm": 3.1, "1000 T nm": 63.0}, "PBEsol": {"100 T nm": 3.0, "1000 T nm": 65.0}, "LAK": {"100 T nm": 3.1, "1000 T nm": 63.0}, "HSE06": {"100 T nm": 3.3, "1000 T nm": 63.0}, "r²SCAN with spin–orbit coupling": {"100 T nm": 2.7, "1000 T nm": 80.0}}, "longitudinal_mean": {"r²SCAN": {"100 T nm": 1.3, "1000 T nm": 19.0}, "PBEsol": {"100 T nm": 1.3, "1000 T nm": 19.0}, "LAK": {"100 T nm": 1.4, "1000 T nm": 20.0}, "HSE06": {"100 T nm": 1.3, "1000 T nm": 18.0}, "r²SCAN with spin–orbit coupling": {"100 T nm": 0.76, "1000 T nm": 13.0}}, "in_r²SCAN_at_100_T_nm": {"field along x": {"current along x": 0.54, "current along y": 3.2, "current along z": 2.7}, "field along y": {"current along x": 1.2, "current along y": 1.8, "current along z": 6.2}, "field along z": {"current along x": 1.2, "current along y": 3.8, "current along z": 1.7}}}, "Fermi_surface": {"r²SCAN": {"rho_lambda_1e-16_ohm_m2": {"along a": 13.3, "along b": 19.1, "along c": 16.4, "mean": 15.9}, "mean_speed_1e5_m_s": 6.65, "ballistic_conductance_1e15_S_m2": {"(001)": 0.46, "(100)": 0.533, "(010)": 0.392, "(110)": 0.519, "(101)": 0.511, "(011)": 0.461, "(111)": 0.502}}, "PBEsol": {"rho_lambda_1e-16_ohm_m2": {"along a": 13.2, "along b": 17.7, "along c": 16.8, "mean": 15.7}, "mean_speed_1e5_m_s": 6.45, "ballistic_conductance_1e15_S_m2": {"(001)": 0.454, "(100)": 0.535, "(010)": 0.413, "(110)": 0.526, "(101)": 0.513, "(011)": 0.467, "(111)": 0.507}}, "LAK": {"rho_lambda_1e-16_ohm_m2": {"along a": 13.0, "along b": 18.3, "along c": 17.1, "mean": 15.8}, "mean_speed_1e5_m_s": 6.69, "ballistic_conductance_1e15_S_m2": {"(001)": 0.448, "(100)": 0.541, "(010)": 0.405, "(110)": 0.527, "(101)": 0.516, "(011)": 0.459, "(111)": 0.508}}, "HSE06": {"rho_lambda_1e-16_ohm_m2": {"along a": 13.5, "along b": 18.5, "along c": 16.8, "mean": 16.0}, "mean_speed_1e5_m_s": 7.64, "ballistic_conductance_1e15_S_m2": {"(001)": 0.453, "(100)": 0.524, "(010)": 0.401, "(110)": 0.513, "(101)": 0.508, "(011)": 0.457, "(111)": 0.499}}, "r²SCAN with spin–orbit coupling": {"rho_lambda_1e-16_ohm_m2": {"along a": 13.8, "along b": 26.6, "along c": 23.4, "mean": 19.6}, "mean_speed_1e5_m_s": 5.98, "ballistic_conductance_1e15_S_m2": {"(001)": 0.336, "(100)": 0.485, "(010)": 0.297, "(110)": 0.462, "(101)": 0.455, "(011)": 0.35, "(111)": 0.439}}}, "at_0_K": {"Hall_coefficient_1e-10_m3_C": {"r²SCAN": {"equal_mean_free_paths": {"field along a": -3.29, "field along b": -0.996, "field along c": -1.94, "mean": -2.07}, "equal_relaxation_times": {"field along a": -1.53, "field along b": 1.07, "field along c": 0.031, "mean": -0.143}}}, "largest_change_of_a_component_with_finer_meshes_and_sheets_in_r²SCAN": {"equal_mean_free_paths": {"1e-10_m3_C": 0.005, "percent_of_the_largest_component": 0.2}, "equal_relaxation_times": {"1e-10_m3_C": 0.002, "percent_of_the_largest_component": 0.1}}}, "second_code": {"method": "VASP 6.6.1's PBEsol bands on the same structure, interpolated by BoltzTraP2 and summed at 295 K by our own code. That interpolation converges slowly where bands cross, so its values on a coarser mesh are given too.", "Hall_coefficient_1e-10_m3_C_from_4536_distinct_k_points": {"equal_mean_free_paths": {"field along a": -2.55, "field along b": -0.704, "field along c": -1.68, "mean": -1.65}, "equal_relaxation_times": {"field along a": -1.9, "field along b": 1.03, "field along c": -0.414, "mean": -0.428}}, "Hall_coefficient_1e-10_m3_C_from_1818_distinct_k_points": {"equal_mean_free_paths": {"field along a": -1.61, "field along b": -0.344, "field along c": -2.15, "mean": -1.37}, "equal_relaxation_times": {"field along a": -1.45, "field along b": 2.09, "field along c": -0.429, "mean": 0.07}}, "largest_difference_from_dft's_PBEsol_as_percent_of_its_largest_component": {"equal_mean_free_paths": 11.0, "equal_relaxation_times": 47.0}}, "copper_calculated_likewise": {"Hall_coefficient_at_295_K_1e-10_m3_C": {"with_the_phonons'_scattering": {"r²SCAN": -0.399, "PBEsol": -0.389, "RPBE": -0.477}, "equal_mean_free_paths": {"r²SCAN": -0.357, "PBEsol": -0.358, "LAK": -0.35, "HSE06": -0.375}, "equal_relaxation_times": {"r²SCAN": -0.452, "PBEsol": -0.453, "LAK": -0.444, "HSE06": -0.472}}, "transverse_magnetoresistance_at_100_T_nm_percent": {"r²SCAN": 0.027, "PBEsol": 0.027, "LAK": 0.027, "HSE06": 0.028}}, "structure_in_r²SCAN": {"conventional_cell": {"lengths_A": [4.4595, 11.2034, 8.2821], "angles_deg": [90.0, 90.0, 90.0]}, "primitive_vectors_A": [[2.2298, -5.6017, 0.0], [2.2298, 5.6017, 0.0], [0.0, 0.0, 8.2821]], "fractional_sites": [["Sr", 0.936, 0.064, 0.25], ["Sr", 0.064, 0.936, 0.75], ["Pd", 0.2188, 0.7812, 0.25], ["Pd", 0.7812, 0.2188, 0.75], ["Tl", 0.6473, 0.3527, 0.0509], ["Tl", 0.3527, 0.6473, 0.5509], ["Tl", 0.6473, 0.3527, 0.4491], ["Tl", 0.3527, 0.6473, 0.9491]]}, "notes_on_the_results": {"doubts": ["In HSE06 the program warned of a possible lower state, with a gap or unpaired spins, though true metals can get that warning too. None was searched for.", "For a field along at least one axis, the Hall coefficient's sign depends on the scattering."]}, "run_times": ["r²SCAN relaxation of the crystal, with a search for lower electronic states, in our DFT code (8 atoms): 538 s on 32 vCPUs (Intel Xeon).", "r²SCAN Fermi sheets at 295 K, with their orbits in a magnetic field, in our DFT code, in which at least one calculation stopped for want of memory: 162 s on 16 vCPUs (AMD EPYC).", "r²SCAN Fermi sheets at 295 K, with their orbits in a magnetic field, in our DFT code (8 atoms): 89 s on 16 vCPUs (Intel Xeon).", "r²SCAN Fermi sheets at 0 K, with their orbits in a magnetic field, in our DFT code, 2 runs (8 atoms): 54 to 448 s each on 16 vCPUs (AMD EPYC 9755, Intel Xeon).", "PBEsol Fermi sheets at 295 K, with their orbits in a magnetic field, in our DFT code, in which at least one calculation stopped for want of memory: 147 s on 16 vCPUs (AMD EPYC 9755).", "PBEsol Fermi sheets at 295 K, with their orbits in a magnetic field, in our DFT code (8 atoms): 96 s on 16 vCPUs (Intel Xeon).", "LAK Fermi sheets at 295 K, with their orbits in a magnetic field, in our DFT code, in which at least one calculation stopped for want of memory: 72 s on 16 vCPUs (Intel Xeon).", "LAK Fermi sheets at 295 K, with their orbits in a magnetic field, in our DFT code (8 atoms): 70 s on 16 vCPUs (AMD EPYC).", "HSE06 Fermi sheets at 295 K, with their orbits in a magnetic field, in our DFT code, in which at least one calculation stopped for want of memory: 83 s on 16 vCPUs (AMD EPYC).", "HSE06 Fermi sheets at 295 K, with their orbits in a magnetic field, in our DFT code (8 atoms): 53 s on 16 vCPUs (AMD EPYC).", "r²SCAN with spin–orbit coupling Fermi sheets at 295 K, with their orbits in a magnetic field, in our DFT code, in which at least one calculation stopped for want of memory: 654 s on 16 vCPUs (Intel Xeon).", "r²SCAN with spin–orbit coupling Fermi sheets at 295 K, with their orbits in a magnetic field, in our DFT code (8 atoms): 117 s on 16 vCPUs (Intel Xeon).", "r²SCAN Fermi sheets at 295 K, for the sum over their triangles, in our DFT code (8 atoms): 972 s on 16 vCPUs (Intel Xeon).", "PBEsol Fermi sheets at 295 K, for the sum over their triangles, in our DFT code (8 atoms): 83 s on 16 vCPUs (Intel Xeon).", "LAK Fermi sheets at 295 K, for the sum over their triangles, in our DFT code (8 atoms): 147 s on 16 vCPUs (AMD EPYC).", "HSE06 Fermi sheets at 295 K, for the sum over their triangles, in our DFT code (8 atoms): 89 s on 16 vCPUs (AMD EPYC).", "r²SCAN with spin–orbit coupling Fermi sheets at 295 K, for the sum over their triangles, in our DFT code (8 atoms): 155 s on 16 vCPUs (Intel Xeon)."]}